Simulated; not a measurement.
{"material": "amorphous SiO₂/largely crystalline HfO₂ with an oxide layer of 50% Yb and 50% Zr, at 3.6×10¹⁴ cations/cm²", "family": "thinner and thicker dipole layers between amorphous silica and largely crystalline hafnia", "design": {"dopant": "Zr", "codopant": "Yb", "share": 50, "cations": 4}, "added_cations_1e14_per_cm2": {"Yb": 1.81, "Zr": 1.81}, "method": "Learned potentials made this structure. NEP89 quenched the two films, and PET-MAD relaxed them, and then, with every mass set to 25 u, melted the middle of the stack at 5000 K, held it at 3200 K for 4.5 ps, cooled it to 1400 K in 9 ps and then to 100 K, and relaxed it. r²SCAN in VASP at 420 eV (PAW, Γ point, dipole correction) then relaxed it for up to 12 steps, towards 0.12 eV/Å. Atoms tagged 0 stayed where the potentials put them, and those tagged 2 moved as one body. A threshold shift is the vacuum step of a blank, which is the same stack with a layer of HfO₂, less this stack's. The learned potential is poor for open 4f shells, so it melted Lu in place of Yb, and only the DFT relaxation tells the two apart. There Yb is trivalent, with its 4f electrons held in the core, so their levels are left out of the gap. Our DFT code has no PAW file of Eu, Gd or Yb with 4f in the core, so VASP calculated these cells. The undoped ones are our DFT code's. The blank's layer has as many cations as this one. What HSE06 adds to the blank is taken from a blank with eight. No cell was tested for whether bonds still join the silica to the hafnia.", "check_against_measurements": "At this dose the method failed its check. With La, Al and Y, mean shifts from the blank were 0.165 V off, where predicting no shift gives 0.166, though the three came out in the measured order. From the stack with no layer, which wasn't the check's zero, they were 0.05 V off. The measured values were interpolated or scaled from other doses, and the other elements and quantities are unchecked at this one. No measured shift was compared for Yb. No measured shift was compared for Zr.", "limits": "There is no silicon channel, gate metal or fixed charge, and the layer was put at the interface by hand. The potentials have no explicit long-range electrostatics. PET-MAD's energies favour large dipoles more than r²SCAN's do, so it probably exaggerates differences between layers. The slab's free faces can set its gap. The melt's height is fixed by an assumed volume for each oxide, which the added thickness mostly repeats.", "note": "This is one small glass. Its step scatters from glass to glass by 0.6 to 1.2 V, depending on the layer, so only the mean of many is a prediction. A state's shares are of its weight inside VASP's PAW spheres, and another division would give other shares.", "zero_of_the_shifts": "The blank only adds HfO₂ to HfO₂, which should shift nothing, yet its vacuum step lies 0.21 ± 0.05 V from that of the stack with no layer, for an unknown cause. So the zero of these shifts is unsure by about that much, and those from the blank were mostly more negative than the measured ones. This layer's mean shift is negative from the blank and positive from the stack with no layer, so the calculation doesn't show which way it moves a threshold.", "threshold_shift_of_all_cells_V": {"mean": -0.121, "standard_error": 0.069, "cells": 128, "mean_from_the_stack_with_no_layer": 0.092}, "r2SCAN": {"vacuum_step_hafnia_less_silica_eV": -1.803, "slab_gap_eV": 4.243, "highest_filled_state_shares": {"O": 0.9, "Si": 0.0, "Hf": 0.03, "Zr": 0.0, "Yb": 0.06}, "lowest_empty_state_shares": {"O": 0.14, "Si": 0.0, "Hf": 0.86, "Zr": 0.0, "Yb": 0.0}, "threshold_shift_V": 0.631, "largest_force_left_eV_per_angstrom": 0.165, "dopants": {"Yb": {"effective_coordination_number": 6.07, "oxygen_bond_angstrom": 2.246, "share_of_its_oxygens_on_Si": 0.38, "share_of_its_oxygens_on_Hf": 0.77}, "Zr": {"effective_coordination_number": 4.78, "oxygen_bond_angstrom": 2.041, "share_of_its_oxygens_on_Si": 0.5, "share_of_its_oxygens_on_Hf": 0.6}}, "Si_O_Si_bridges": 43, "oxygens_on_one_Si": 10, "O_O_bonds": 0}, "structure_from_the_learned_potentials": {"cell_angstrom": [10.5, 10.5, 28.0], "elements": "O Si O Si O O O Si O O Si Si O O Si Si O Si O Si O O O O O O Si O O Si Si O Si O O O O O O O O O Si O Si Si Si Si O O O O O O O O Si Si O O O O Si Si O O Si O O O O Si O O Hf O Hf O O O O O O O Hf Hf O Hf O O O O O O O O O O O Hf O Hf O O O Hf Hf O Hf O Hf O O O O Hf O O O O O Hf Hf Hf O Hf O Hf O O O O O Hf Hf O Hf Hf Hf O Hf O Hf O O O Zr O Yb Yb O Zr O O O", "tags": "10011010111001110001011000111001110010000001100101111000100010110011111012112111111111122212211122222221211122212221212122211111222121122221112211111111111", "positions_angstrom": [[5.677, 1.22, 12.093], [8.084, 5.656, 6.702], [2.458, 1.23, 7.899], [1.649, 0.76, 12.209], [4.015, 6.049, 10.022], [4.621, 7.228, 5.607], [2.461, 3.084, 9.949], [8.967, 0.831, 7.287], [3.961, 7.162, 12.342], [5.708, 7.976, 10.383], [2.941, 3.386, 11.456], [7.81, 8.662, 6.904], [7.625, 8.585, 8.537], [8.408, 6.826, 10.708], [3.026, 6.275, 11.289], [6.555, 9.133, 9.62], [8.011, 5.58, 8.331], [2.859, 3.557, 5.87], [8.404, 7.239, 6.376], [8.202, 6.677, 12.325], [5.014, 1.647, 7.345], [8.983, 7.764, 13.187], [9.608, 2.822, 12.489], [6.356, 9.006, 6.272], [0.539, 3.223, 8.067], [4.599, 8.04, 8.071], [5.86, 2.605, 11.276], [9.241, 4.401, 10.334], [6.588, 6.771, 12.577], [5.016, 5.669, 6.022], [3.93, 6.607, 8.497], [7.207, 9.958, 10.859], [1.223, 7.403, 9.308], [2.475, 4.886, 11.877], [9.648, 1.973, 6.338], [4.716, 5.544, 7.599], [1.18, 0.758, 10.624], [10.43, 6.488, 9.055], [6.643, 5.344, 5.937], [5.637, 10.237, 8.861], [2.336, 6.854, 8.255], [2.965, 3.714, 7.481], [6.07, 1.26, 8.492], [7.166, 3.41, 11.706], [5.47, 7.724, 11.958], [10.417, 3.417, 6.548], [4.815, 8.59, 6.542], [6.541, 10.389, 12.285], [9.85, 0.458, 8.581], [9.862, 9.668, 11.178], [7.756, 0.062, 13.313], [2.374, 2.236, 12.448], [1.77, 7.168, 10.835], [3.967, 4.629, 5.274], [7.546, 1.38, 7.845], [0.984, 8.976, 9.146], [6.609, 3.172, 15.378], [3.644, 0.997, 6.756], [3.87, 9.921, 6.326], [9.304, 4.615, 6.318], [4.548, 3.473, 11.563], [1.226, 3.705, 5.566], [9.032, 5.831, 9.576], [8.701, 3.92, 11.797], [8.76, 9.914, 6.499], [3.258, 1.998, 5.51], [0.147, 10.22, 9.86], [5.498, 9.176, 12.703], [5.952, 2.282, 9.707], [8.686, 5.218, 12.773], [2.574, 10.025, 12.607], [2.073, 2.758, 8.433], [8.532, 7.913, 19.021], [3.277, 9.218, 20.904], [10.077, 2.548, 14.403], [3.211, 8.682, 17.407], [1.525, 8.104, 21.189], [1.426, 7.617, 19.07], [10.256, 7.648, 16.917], [9.604, 9.673, 15.326], [6.957, 7.788, 16.904], [7.1, 10.289, 17.552], [3.328, 2.746, 16.724], [1.661, 7.816, 15.185], [3.225, 1.887, 18.5], [3.343, 7.047, 18.592], [5.151, 8.095, 19.034], [10.276, 0.191, 22.292], [8.524, 4.289, 22.718], [5.023, 4.288, 22.725], [10.202, 2.131, 16.626], [8.527, 1.483, 22.667], [1.528, 9.543, 22.716], [4.642, 7.459, 15.594], [4.68, 0.61, 17.51], [2.649, 5.849, 17.2], [10.275, 9.219, 20.903], [8.524, 9.541, 22.718], [5.025, 6.731, 22.668], [3.277, 5.438, 22.294], [10.272, 1.441, 20.707], [3.277, 0.188, 22.295], [1.522, 6.732, 22.661], [8.579, 2.353, 18.907], [1.521, 1.484, 22.664], [0.051, 1.392, 18.462], [10.122, 6.556, 18.59], [2.33, 10.455, 15.394], [6.776, 0.189, 22.294], [3.278, 3.969, 20.903], [8.524, 2.853, 21.192], [5.053, 2.602, 19.144], [6.771, 3.97, 20.905], [3.277, 1.442, 20.712], [5.026, 9.54, 22.721], [1.284, 5.818, 15.68], [6.77, 6.692, 20.712], [4.928, 9.967, 15.194], [6.773, 9.22, 20.902], [1.479, 2.754, 19.106], [10.275, 6.691, 20.708], [8.524, 8.104, 21.192], [6.774, 5.438, 22.296], [1.34, 9.294, 16.728], [6.123, 4.699, 15.347], [8.668, 9.031, 16.971], [0.418, 0.803, 13.357], [5.256, 9.064, 16.914], [1.528, 4.29, 22.718], [3.277, 6.692, 20.71], [5.029, 1.482, 22.67], [8.202, 3.082, 14.976], [8.527, 6.73, 22.662], [4.424, 5.562, 15.959], [6.769, 6.644, 18.583], [10.276, 3.967, 20.903], [5.025, 8.102, 21.193], [1.527, 2.853, 21.19], [10.276, 5.438, 22.291], [10.085, 10.024, 17.97], [6.646, 1.523, 18.483], [0.128, 5.078, 17.351], [5.024, 2.852, 21.195], [6.774, 1.444, 20.71], [8.294, 5.373, 18.464], [5.528, 2.198, 14.725], [9.51, 9.674, 13.226], [5.053, 5.748, 18.003], [8.903, 3.779, 17.143], [3.337, 8.786, 14.158], [2.917, 5.231, 14.761], [3.971, 1.245, 15.582], [1.866, 0.44, 18.034], [0.303, 4.261, 14.779], [6.817, 2.823, 16.993]]}, "structure_after_r2SCAN": {"cell_angstrom": [10.5, 10.5, 28.0], "elements": "O Si O Si O O O Si O O Si Si O O Si Si O Si O Si O O O O O O Si O O Si Si O Si O O O O O O O O O Si O Si Si Si Si O O O O O O O O Si Si O O O O Si Si O O Si O O O O Si O O Hf O Hf O O O O O O O Hf Hf O Hf O O O O O O O O O O O Hf O Hf O O O Hf Hf O Hf O Hf O O O O Hf O O O O O Hf Hf Hf O Hf O Hf O O O O O Hf Hf O Hf Hf Hf O Hf O Hf O O O Zr O Yb Yb O Zr O O O", "tags": "10011010111001110001011000111001110010000001100101111000100010110011111012112111111111122212211122222221211122212221212122211111222121122221112211111111111", "positions_angstrom": [[5.612, 1.173, 12.055], [8.084, 5.656, 6.702], [2.458, 1.23, 7.899], [1.755, 0.742, 12.118], [4.014, 6.037, 10.014], [4.621, 7.228, 5.607], [2.508, 3.082, 9.939], [8.967, 0.831, 7.287], [3.986, 7.156, 12.307], [5.741, 7.934, 10.347], [2.996, 3.4, 11.438], [7.81, 8.662, 6.904], [7.625, 8.585, 8.537], [8.428, 6.819, 10.7], [3.027, 6.277, 11.278], [6.555, 9.127, 9.608], [8.011, 5.58, 8.331], [2.859, 3.557, 5.87], [8.404, 7.239, 6.376], [8.225, 6.649, 12.312], [5.014, 1.647, 7.345], [8.965, 7.788, 13.148], [9.798, 2.839, 12.37], [6.356, 9.006, 6.272], [0.539, 3.223, 8.067], [4.599, 8.04, 8.071], [5.895, 2.58, 11.287], [9.22, 4.377, 10.283], [6.601, 6.69, 12.543], [5.016, 5.669, 6.022], [3.93, 6.607, 8.497], [7.214, 9.946, 10.843], [1.22, 7.405, 9.304], [2.481, 4.881, 11.856], [9.648, 1.973, 6.338], [4.716, 5.544, 7.599], [1.248, 0.762, 10.552], [10.43, 6.488, 9.055], [6.643, 5.344, 5.937], [5.637, 10.237, 8.861], [2.336, 6.854, 8.255], [2.965, 3.714, 7.481], [6.07, 1.26, 8.492], [7.25, 3.282, 11.766], [5.508, 7.661, 11.913], [10.417, 3.417, 6.548], [4.815, 8.59, 6.542], [6.535, 10.377, 12.26], [9.85, 0.458, 8.581], [9.866, 9.713, 11.112], [7.749, 0.107, 13.268], [2.442, 2.234, 12.432], [1.77, 7.171, 10.834], [3.967, 4.629, 5.274], [7.546, 1.38, 7.845], [0.984, 8.976, 9.146], [6.924, 3.307, 15.159], [3.644, 0.997, 6.756], [3.87, 9.921, 6.326], [9.304, 4.615, 6.318], [4.604, 3.494, 11.569], [1.226, 3.705, 5.566], [9.035, 5.825, 9.567], [8.766, 3.878, 11.764], [8.76, 9.914, 6.499], [3.258, 1.998, 5.51], [0.178, 10.241, 9.818], [5.547, 9.112, 12.658], [5.978, 2.285, 9.71], [8.738, 5.19, 12.731], [2.739, 10.042, 12.461], [2.073, 2.758, 8.433], [8.814, 8.081, 18.801], [3.592, 9.392, 20.621], [10.369, 2.565, 14.243], [3.573, 8.814, 17.192], [1.839, 8.278, 20.906], [1.747, 7.819, 18.74], [10.473, 7.854, 16.724], [9.675, 9.864, 15.143], [7.245, 7.981, 16.679], [7.354, 10.466, 17.391], [3.501, 2.82, 16.463], [1.926, 7.837, 15.094], [3.53, 1.996, 18.246], [3.684, 7.164, 18.329], [5.468, 8.232, 18.786], [10.59, 0.365, 22.009], [8.839, 4.463, 22.435], [5.338, 4.462, 22.443], [10.512, 2.237, 16.419], [8.841, 1.657, 22.384], [1.842, 9.717, 22.433], [4.954, 7.602, 15.387], [4.954, 0.772, 17.254], [3.028, 5.932, 16.968], [10.589, 9.393, 20.62], [8.838, 9.715, 22.435], [5.339, 6.905, 22.386], [3.591, 5.612, 22.011], [10.587, 1.615, 20.425], [3.592, 0.362, 22.012], [1.837, 6.906, 22.378], [8.894, 2.548, 18.667], [1.836, 1.658, 22.382], [0.365, 1.539, 18.246], [10.411, 6.725, 18.326], [2.557, 10.51, 15.291], [7.09, 0.363, 22.012], [3.592, 4.143, 20.62], [8.838, 3.027, 20.909], [5.342, 2.77, 18.878], [7.086, 4.144, 20.622], [3.591, 1.616, 20.429], [5.34, 9.714, 22.439], [1.662, 5.825, 15.469], [7.084, 6.866, 20.43], [5.149, 10.118, 14.976], [7.087, 9.394, 20.619], [1.799, 2.905, 18.845], [10.589, 6.865, 20.425], [8.838, 8.278, 20.909], [7.088, 5.612, 22.013], [1.652, 9.351, 16.691], [6.48, 4.848, 15.089], [8.918, 9.223, 16.814], [0.529, 0.759, 13.241], [5.557, 9.26, 16.691], [1.842, 4.464, 22.435], [3.591, 6.866, 20.428], [5.343, 1.656, 22.388], [8.513, 3.127, 14.786], [8.841, 6.904, 22.379], [4.792, 5.713, 15.717], [7.087, 6.816, 18.322], [10.591, 4.141, 20.62], [5.34, 8.276, 20.91], [1.841, 3.027, 20.908], [10.591, 5.612, 22.008], [10.38, 10.191, 17.77], [6.954, 1.733, 18.244], [0.485, 5.242, 17.15], [5.339, 3.026, 20.912], [7.088, 1.618, 20.428], [8.618, 5.567, 18.155], [5.805, 2.343, 14.559], [9.501, 9.709, 13.122], [5.404, 5.902, 17.744], [9.257, 3.939, 16.862], [3.527, 8.868, 14.043], [3.291, 5.282, 14.544], [4.19, 1.385, 15.294], [2.161, 0.523, 17.939], [0.586, 4.298, 14.624], [7.131, 3.026, 16.783]]}, "run_times": ["melt and quench of 2 cells with the learned potential PET-MAD, 64 runs (155 atoms): 2,494 to 3,785 s each on 4 vCPUs (AMD EPYC, Intel Xeon).", "r²SCAN relaxation in VASP, 128 runs (155 atoms): 905 to 5,719 s each on 16 vCPUs (AMD EPYC, Intel Xeon).", "HSE06 single point in VASP, 4 runs (155 atoms): 1,157 to 1,692 s each on 16 vCPUs (AMD EPYC, Intel Xeon)."]}